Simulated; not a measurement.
{"formula": "CaMg2Ni9", "space_group": "R-3m", "property": "surface energy and work function", "of": {"face": "(1 0 -1 1)", "termination": "half a plane of Ca, with Ni at 0.33 Å beneath it as cut"}, "method": {"name": "r²SCAN on a slab", "program": "dft", "known_error": "In our r²SCAN tests on four faces of Fe and Ni, work functions were 0.25 to 1.0 eV too low, and Fe's mean surface energy matched measurement; other magnets' are untested."}, "notes": ["The slab was started in the crystal's magnetic order, and no other was tried at the face.", "The surface stress is rough: in our test on one face of a metal, it went from 0.8 to 1.9 N/m with the mesh and the thickness.", "The moments are sizes, for each element's outermost atoms, however deep those lie. Each is within a sphere whose radius is about 0.4 of its atom's shortest bond, so a change in that bond at the face changes the value by that alone.", "The cut leaves half of one plane on each side, and a face that ends in a whole plane can have very different values.", "The cut breaks 23.6 Ca–Ni (2.78 to 3.11 Å), 21.0 Mg–Ni (2.78 to 2.84 Å), 18.4 Ni–Ni (2.39 to 2.78 Å), 5.2 Mg–Mg (2.99 Å) and 2.6 Ca–Mg (3.35 Å) bonds per nm², for the two new faces together.", "The slab is bare and stoichiometric. A learned potential (PET-OMat) chose its cut and starting positions, from which r²SCAN relaxed it. A reconstruction may have been missed, and no other thickness was tried.", "The remaining notes are on the crystal's structure and ground state.", "r²SCAN can give a metal moments that are too large, or that the real one lacks, and can choose the wrong order."], "values": {"surface_energy_J_per_m2": 1.75, "work_function_eV": 3.35, "tensile_surface_stress_averaged_over_directions_N_per_m": 1.5, "outer_atoms_move_out_from_slab_middle_A": {"Ca": 0.04}, "moment_within_spheres_of_topmost_atoms_μB": {"Ni": 0.63}, "their_moment_within_spheres_in_the_crystal_μB": {"Ni": 0.5}}, "structure": {"cell": {"a": 4.821, "c": 23.338}, "sites": [["Ca", "3a", 0, 0, 0], ["Mg", "6c", 0, 0, 0.1434], ["Ni", "3b", 0, 0, 0.5], ["Ni", "6c", 0, 0, 0.3336], ["Ni", "18h", 0.1654, 0.8346, 0.2491]], "relaxed_in": "r²SCAN", "starting_structure": "a calculated one from the Materials Project", "slab": {"atoms": 72, "thickness_A": 12.3, "surface_cell": {"a": 4.82, "b": 15.81, "gamma": 90.0}}}, "ground_state": {"method": "r²SCAN", "program": "dft", "energy_above_hull_meV_per_atom": 0, "magnetic_order": "ferromagnetic"}, "notes_on_the_results": {"notes": ["Another cut of this face gives 1.76 J/m², as the mean of its two sides."]}, "run_times": {"this_property": ["The learned potential PET-OMat, first guess at the structure, which DFT may not use (12 atoms): 10 s on 4 vCPUs (AMD EPYC).", "The learned potential PET-OMat, screening and relaxations of candidate slabs, 3 runs (at most 96 atoms): from 68 s (1 face) to 2.6 min (12 faces) on 16 vCPUs, summing to 5.3 min.", "r²SCAN relaxation in a fixed cell, 5 runs (spin-polarised, cell with vacuum): from 48 s (24 atoms, 64 k-points, 4 steps) to 5.0 min (72 atoms, 24 k-points, 4 steps) on 16 vCPUs (AMD EPYC), summing to 14 min.", "r²SCAN single point, 10 runs (spin-polarised): from 52 s (24 atoms, 144 k-points, cell with vacuum) to 8.5 min (72 atoms, 48 k-points, cell with vacuum) on 16 vCPUs (AMD EPYC), summing to 33 min.", "Together these used 14 vCPU-hours.", "These runs were for 5 cuts of its faces together."]}}